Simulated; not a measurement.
{"formula": "CsTlGeOS2", "space_group": "C2/m", "property": "spin–orbit splittings at the band edges", "method": {"name": "r²SCAN with spin–orbit coupling", "program": "dft", "known_error": "In our tests on 11 semiconductors with no atom heavier than tellurium, r²SCAN's split-off energies were typically 5% under the measured ones (in Carrier and Wei, arXiv:cond-mat/0403409), while its gaps are usually too narrow, and its spin splittings have had only one test against measurement (Sakano et al., arXiv:1205.3005)."}, "notes": ["The bands, and so the gap, were made self-consistent with spin–orbit coupling, with no atom moved.", "The crystal has an inversion, which with time reversal keeps every level twofold, so no band's spins are split.", "Coordinates of k are in the reciprocal axes of the conventional cell.", "The remaining notes are on the crystal's structure and ground state.", "The gap in r²SCAN+rVV10 is typically 20 to 30% too narrow, by our tests.", "With spin–orbit coupling a gap in r²SCAN+rVV10 is usually too narrow, so it needn't be nearer the real one than the gap without."], "values": {"r²SCAN_gap_without_the_coupling_eV": 2.93, "r²SCAN_gap_with_the_coupling_eV": 2.79, "valence_top_at": "zone-boundary point k = (0.5, 0.5, 0)", "conduction_bottom_at": "near k = (0, 0.58, 0)", "valence_spin_splitting_meV": 0, "valence_spin_splitting_coefficient_α_eV_Å": 0, "conduction_spin_splitting_meV": 0, "conduction_spin_splitting_coefficient_α_eV_Å": 0}, "structure": {"cell": {"a": 13.205, "b": 6.696, "c": 9.911, "beta": 131.3}, "sites": [["Cs", "4i", 0.2361, 0, 0.1321], ["Tl", "4i", 0.0952, 0, 0.3733], ["Ge", "4i", 0.3955, 0, 0.8247], ["O", "4g", 0, 0.3107, 0], ["S", "4i", 0.1932, 0, 0.7301], ["S", "4i", 0.4068, 0, 0.6177]], "relaxed_in": "r²SCAN+rVV10", "starting_structure": "a calculated one from the Open Quantum Materials Database"}, "ground_state": {"method": "r²SCAN+rVV10", "program": "dft", "energy_above_hull_meV_per_atom": 21, "magnetic_order": "none"}, "notes_on_the_results": {"notes": ["Without the coupling, neither edge is a threefold level that lies clear of the other bands, so no split-off energy is given.", "The remaining notes are on the crystal's structure and ground state.", "The crystal's relaxation began in space group P-1 with 12 atoms in the primitive cell, and ended within 0.03 Å of the higher symmetry of space group C2/m."]}, "run_times": {"this_property": ["r²SCAN single point (12 atoms, 36 k-points): 15 s on 4 vCPUs (Intel Xeon).", "r²SCAN single point (12 atoms, 140 k-points): 10 s on 16 vCPUs (Intel Xeon).", "r²SCAN single point with band energies, 2 runs (12 atoms, 36 k-points): 5 s (bands at 96 k-points) and 7 s (bands at 126 k-points) on 16 vCPUs (AMD EPYC).", "r²SCAN single point with band energies (12 atoms, 36 k-points, bands at 15 k-points): 22 s on 4 vCPUs (Intel Xeon).", "r²SCAN+SOC single point with band energies (12 atoms, 36 k-points, with a search for the band edges over many further k-points): 8 s on 16 vCPUs (AMD EPYC).", "Together these used 10 vCPU-minutes."]}}